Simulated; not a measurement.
{"formula": "B4C", "space_group": "R-3m", "property": "sound speeds, the Debye temperature, and rough estimates of the thermal conductivity", "method": {"name": "Christoffel's equation for sound, starting from the crystal as relaxed in vdW-DF3-opt2", "program": "VASP 6.6.1", "run_in": "vdW-DF3-opt2", "by_quantity": ["Debye temperature, longitudinal speed of sound, transverse speed of sound: vdW-DF3-opt2, from the elastic constants"], "in_general": "The elastic constants, from strained cells in the ground state's own method, give the speeds and the Debye temperature. Cahill's model gives the conductivity of a glass, and Slack's formula a rough one for the crystal, with no scattering calculated and the anharmonicity guessed from Poisson's ratio. In our test on 51 measured crystals, with r²SCAN's elastic constants, Slack's was typically off by a factor of 2.6, either way. The ground state's own program gives the stresses. Our own scripts fit the elastic constants to them, and apply the published formulas.", "caveats": ["This is the ideal B₁₂(CCC) structure that was first published. Real boron carbide has mostly B₁₁C icosahedra and C–B–C chains, and a model of that is calculated apart."]}, "values": {"longitudinal_sound_speed_of_a_polycrystal_in_km/s": 13.63, "shear_sound_speed_of_a_polycrystal_in_km/s": 8.38, "Debye_mean_of_the_sound_speeds_in_km/s": 9.2, "highest_sound_speed_in_any_direction_in_km/s": 14.48, "lowest_sound_speed_in_any_direction_in_km/s": 7.39, "acoustic_impedance_of_a_polycrystal_in_MRayl": 34.0, "Debye_temperature_from_the_elastic_constants_in_K": 1409, "least_lattice_thermal_conductivity_at_300_K_by_Cahill's_model_in_W/(m_K)": 1.88, "lattice_thermal_conductivity_at_300_K_by_Slack's_formula_in_W/(m_K)": 66.9}, "structure": {"cell": {"a": 5.629, "c": 12.077}, "sites": [["B", "18h", 0.108, 0.892, 0.386], ["B", "18h", 0.1658, 0.8342, 0.1406], ["C", "3a", 0, 0, 0], ["C", "6c", 0, 0, 0.1103]], "relaxed_in": "vdW-DF3-opt2", "starting_structure": "a calculated one from the Materials Project"}, "notes_on_the_results": {"notes": ["Sound, from the elastic constants by VASP's vdW-DF3-opt2: in a polycrystal 13.63 km/s lengthwise and 8.38 in shear, from a bulk modulus of 230 GPa, a shear modulus of 175 GPa and a density of 2.49 g/cm³. Its acoustic impedance is 34.0 MRayl.", "The three waves' speeds in km/s are 14.18, 8.89 and 7.39 along a; 14.48, 7.55 and 7.55 along c. Over all directions they range from 7.39 to 14.48.", "Debye temperature: 1409 K, from a mean speed of 9.20 km/s, which is over the single crystal's directions and weights the slowest waves most.", "Cahill's model gives 1.88 W/(m K) at 300 K for the conductivity that its lattice would have as a glass, which is roughly the least that it could have.", "Slack's formula gives 67 W/(m K) at 300 K, for 15 atoms in the primitive cell and a Grüneisen parameter of 1.27, which is only guessed from Poisson's ratio, 0.20. No scattering of phonons was calculated."]}, "run_times": {"this_calculation": ["The learned potential PET-OMat, finite-difference Hessian to precondition DFT's relaxation, 5 runs (15 atoms): 9 to 13 s each on 4 vCPUs, summing to 49 s.", "VASP, vdW-DF3-opt2 relaxation in a fixed cell for the elastic constants, 5 runs (15 atoms, 175 k-points): from 38 s (2 steps) to 90 s (3 steps) on 32 vCPUs, summing to 6.2 min.", "Together these used 3.3 vCPU-hours."]}}